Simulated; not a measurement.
{"formula": "CsUMoO6", "space_group": "Imma", "property": "magnetic ground state among collinear orders", "method": {"name": "r²SCAN+U (U = 1 eV on uranium and 2.7 eV on Mo)", "program": "dft", "known_error": "On oxides and halides of Ce and uranium we have tested it on only two measured magnets, which are too few to give its error."}, "notes": ["The moments are spins alone, and a site's is that within a sphere whose radius is about 0.4 of its atom's shortest bond. That holds only a third to three quarters of a 4d or 5d ion's spin.", "A label such as O1 counts that element's sites, in the structure's order.", "The values with spin–orbit coupling rest on a further run, with no atom moved and the spins started along c. All the others leave it out.", "The ground state's two gaps alone don't show whether spin–orbit coupling has inverted the bands.", "The gap in r²SCAN+U may be too narrow, but a U on Mo or W can also open a gap in a crystal that is really a metal.", "A U can give moments to a compound with one d electron that really has none, as it does the metal SrVO₃, and VO₂, whose ions really pair."], "caution": "Some of these results are doubtful; see the notes after them.", "structure": {"cell": {"a": 7.314, "b": 7.871, "c": 10.759}, "sites": [["Cs", "4e", 0, 0.25, 0.6202], ["U", "4a", 0, 0, 0], ["Mo", "4c", 0.25, 0.25, 0.25], ["O", "4e", 0, 0.25, 0.2998], ["O", "4e", 0, 0.25, 0.9256], ["O", "16j", 0.1982, 0.0705, 0.126]], "relaxed_in": "r²SCAN+U (U = 1 eV on uranium and 2.7 eV on Mo)", "starting_structure": "a calculated one from the Alexandria database"}, "values": {"magnetic_order": "ferromagnetic", "kind_of_order_is_decided_in_this_method": false, "net_moment_μB_per_formula_unit": 1.0, "magnetisation_T": 0.075, "site_moments_μB": {"U": 0.14, "Mo": 0.51, "O1": -0.05}, "with_spin_orbit": {"sizes_of_spin_moments_μB": {"Mo": 0.51}, "net_spin_moment_μB_per_formula_unit": 0.99}, "without_it_on_the_same_k_points": {"sizes_of_spin_moments_μB": {"Mo": 0.51}, "net_spin_moment_μB_per_formula_unit": 1.0}, "list_of_orders": [{"order": "parallel spins", "energy_meV_per_magnetic_atom": 0}, {"order": "spins opposed in none of the Mo–Mo pairs at 3.66 Å and half at 6.67 Å", "energy_meV_per_magnetic_atom": 3.1}, {"order": "spins opposed in half of the Mo–Mo pairs at 3.66 Å and half at 6.67 Å", "energy_meV_per_magnetic_atom": 7.0}, {"order": "spins opposed in none of the Mo–Mo pairs at 3.66 Å and all at 6.67 Å", "energy_meV_per_magnetic_atom": 8.0}, {"order": "spins opposed in all of the Mo–Mo pairs at 3.66 Å and all at 6.67 Å", "energy_meV_per_magnetic_atom": 8.9}]}, "ground_state": {"method": "r²SCAN+U", "program": "dft", "energy_above_hull_meV_per_atom": 77}, "notes_on_the_results": {"notes": ["By their coarse meshes of k-points, the list's energies can be several meV off.", "The magnetic order is undecided, since the lowest states are too close to rank with confidence. One of them has opposed spins and no net moment, and the values are for another. The pairs that O bridges at over 140° are Mo–O–Mo at 3.66 Å (147°).", "This is the lowest state found from eight collinear starts. The list's distances and energies, per Mo, are from rougher runs with fewer k-points, on the structure relaxed from parallel spins. With the full k-points, and relaxed only where that promised a gain, the best other state lies 3.1 meV per Mo higher. The gap depends on the order: in r²SCAN+U and on the same k-points, another state, with opposed spins and no net moment, has a gap of 0.31 eV. The list leaves out further states, from +9.9 up.", "The electrons with a U may settle in several states, and this is the lowest that a search found in this cell."]}}